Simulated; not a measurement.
{"formula": "RbNaNiP2", "space_group": "Cmcm", "property": "Bader charges", "method": {"name": "r²SCAN, with Bader's analysis of the density", "program": "our DFT code", "known_error": "In our tests on over 100 crystals, our DFT code's and VASP's mean charges of an element differed by 0.01 e in the median, and by about 0.3 e at most, in perchlorates, where our DFT code's match a calculation with all the electrons."}, "notes": ["A Bader charge is not an oxidation state: in a salt it's usually smaller, and in an alloy it also counts how the atoms share the space.", "Our own script averages the atoms' charges, and gives any maximum of the density on a bond between two like atoms of a non-metal or metalloid to those atoms."], "structure": {"cell": {"a": 6.559, "b": 12.188, "c": 5.545}, "sites": [["Rb", "4c", 0, 0.396, 0.25], ["Na", "4c", 0, 0.7908, 0.25], ["Ni", "4a", 0, 0, 0], ["P", "8g", 0.1658, 0.1124, 0.25]], "relaxed_in": "r²SCAN", "starting_structure": "a calculated one, made by putting other elements into a structure from the Materials Project or the Crystallography Open Database and relaxing it with the learned potential PET-OMat"}, "values": {"mean_charges_e": {"Rb": 0.75, "Na": 0.83, "Ni": 0.01, "P": -0.8}, "mean_basin_volumes_Å3": {"Rb": 26.2, "Na": 10.1, "Ni": 15.3, "P": 29.6}}, "ground_state": {"method": "r²SCAN", "program": "our DFT code", "energy_above_hull_meV_per_atom": 0, "magnetic_order": "none"}, "notes_on_the_results": {"notes": ["The remaining notes are on the crystal's structure and ground state.", "At its size, the gap in r²SCAN is typically 20 to 40% too narrow, by our tests, and can be under half the real one."]}, "run_times": {"this_property": ["Our DFT code, r²SCAN single point with Bader charges (10 atoms, 200 k-points): 28 s on 4 vCPUs (Intel Xeon)."]}}